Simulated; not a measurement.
{"formula": "TiBe12", "space_group": "I4/mmm", "property": "the thermal expansion, the Grüneisen parameter, and the volume and bulk modulus when warm", "method": {"name": "quasi-harmonic phonons, starting from the crystal as relaxed in r²SCAN", "program": "The DFT code; the learned potential PET-OMAD; the learned potential PET-MAD; the learned potential PET-OMat", "settings": {"functional": "r2SCAN", "axes": false}, "run_in": "r²SCAN", "by_quantity": ["bulk modulus: r²SCAN, Reuss's bound at 300 K", "Grüneisen parameter: r²SCAN, quasi-harmonic to first order, at 300 K", "heat capacity: r²SCAN, quasi-harmonic to first order, at constant pressure, with the electrons' part, if any, at 300 K", "linear thermal expansion: r²SCAN, quasi-harmonic to first order, at 300 K; a mean over directions", "mean linear thermal expansion: r²SCAN, quasi-harmonic to first order; a mean over directions"], "in_general": "Phonons at a few wavevectors are calculated with the crystal pulled and pushed, after relaxing it in the chosen functional. Grüneisen's relation gives the expansion, at the volume of 0 K. Further anharmonicity and magnetic disorder are left out. For 50 simple crystals at 300 K, PBEsol and r²SCAN were typically 5–10% off measurement, and one time in ten a quarter off (Adachi, 2009; Corruccini and Gniewek, 1961; others). The DFT code gives the forces and stresses. Our own scripts take the compliance and the phonons by finite differences, and sum over the modes. Learned potentials, on structures that they relaxed, usually guide the choice of wavevectors and swelling.", "caveats": ["Learned potentials only chose its wavevectors and screened its stability.", "This first-order formula was chosen here over the full quasi-harmonic one because it matched measured expansions better, and this crystal may have been among those compared."]}, "structure": {"cell": {"a": 7.321, "c": 4.151}, "sites": [["Ti", "2a", 0, 0, 0], ["Be", "8f", 0.25, 0.25, 0.25], ["Be", "8i", 0.3512, 0, 0], ["Be", "8j", 0.2829, 0.5, 0]], "relaxed_in": "r²SCAN", "starting_structure": "a calculated one from the Materials Project"}, "values": {"mean_linear_thermal_expansion_at_300_K_by_r²SCAN_in_10⁻⁶/K": 10.1, "mean_linear_thermal_expansion_from_300_to_1000_K_by_r²SCAN_in_10⁻⁶/K": 13.7, "mean_Grüneisen_parameter_at_300_K_by_r²SCAN": 1.2, "thermal_pressure_coefficient_at_300_K_by_r²SCAN_in_MPa/K": 3.73, "Reuss_bulk_modulus_at_300_K_by_r²SCAN_in_GPa": "121.5 (and 128.4 at 0 K without vibrations)", "heat_capacity_at_constant_pressure_at_300_K_by_r²SCAN_in_J/(K·mol_of_atoms)": 16.4, "volume_at_300_K_with_vibrations_by_r²SCAN_in_Å³_per_atom": "8.73 (and 8.56 without them)", "mean_linear_thermal_expansion_at_300_K_in_the_full_quasi-harmonic_approximation_by_r²SCAN_in_10⁻⁶/K": 10.4, "share_of_the_positive_part_of_the_expansion_at_300_K_that_modes_with_a_negative_Grüneisen_parameter_cancel_by_r²SCAN_in_%": 0}, "notes_on_the_results": {"notes": ["Thermal expansion, quasi-harmonic to first order, in the DFT code with r²SCAN. The phonons are frozen waves at 2 special wavevectors, in supercells of up to 26 atoms, with the crystal pulled and pushed by up to 0.8%. The wavevectors were chosen by the learned potentials PET-OMAD and PET-MAD, which give 10.8 and 12.8 × 10⁻⁶/K for the mean coefficient, on structures that the potentials relaxed and DFT didn't. In our tests such a set typically missed a denser one's mean coefficient by 1%, and one time in ten by 4%.", "At 300 K the mean linear coefficient is 10.1 × 10⁻⁶/K. The mean coefficient is 1.6 at 100 K, 6.6 at 200 K, 12.1 at 400 K, 13.2 at 500 K, 14.4 at 700 K, 15.2 at 1000 K and 15.5 at 1300 K, and averages 13.7 from 300 to 1000 K. The modes and the stiffness are kept as at 0 K, so a real crystal's coefficient usually rises further when hot.", "At 300 K the coefficient is the mean Grüneisen parameter, 1.20, times the heat capacity, 3.10 J/(K cm³), over three times the bulk modulus, 122.9 GPa by Reuss's bound, all at the volume that zero-point motion gives at 0 K. The first two multiply to the thermal pressure coefficient, by which the pressure rises at fixed volume: 3.73 MPa/K. The full quasi-harmonic approximation, which lets the crystal soften as it swells and here, as a simplification, takes each frequency as a straight line in the strain, gives 10.4 × 10⁻⁶/K, which is no surer.", "The lowest third of the modes, at 321 cm⁻¹ on average and with 77% of their kinetic energy on Be, have a Grüneisen parameter of 1.23, and add 4.3 × 10⁻⁶/K to the mean coefficient. For the middle third (490 cm⁻¹, 100% on Be) those are 1.17 and 3.2, and for the highest (649 cm⁻¹, 100% on Be) 1.20 and 2.5. In our test, a finer set of wavevectors typically moved such a parameter by under 0.1, but by up to 0.4, and a frequency by up to 6%. The electrons add 0.1 × 10⁻⁶/K to the mean coefficient. No mode at these wavevectors has a negative Grüneisen parameter.", "Zero-point motion changes the static crystal's volume by +1.61%, and warming to 300 K by a further +0.39%, which makes 8.73 Å³ per atom. That takes the bulk modulus from the static crystal's 128.4 GPa to 121.5. The heat capacity at 300 K is 16.2 J/(K·mol of atoms) at constant volume, and 16.4 at constant pressure. Of each, 0.1 is the electrons'.", "The calculated modes' frequencies follow, in cm⁻¹ at the volume of 0 K, with each one's Grüneisen parameter under an even pressure in brackets. At the zone-boundary point q = (0, 0, 1) ≡ (1, 0, 0), which stands for 50.0% of the zone: 2 × 234 (1.28), 2 × 237 (1.14), 252 (1.05), 267 (0.93), 273 (2.55), 297 (1.06), 383 (0.97), 384 (1.16), 2 × 410 (1.18), 2 × 434 (0.96), 438 (1.49), 2 × 447 (1.11), 2 × 462 (1.13), 515 (1.13), 515 (1.15), 2 × 516 (1.33), 537 (1.22), 545 (1.35), 554 (1.11), 2 × 567 (1.08), 575 (1.11), 591 (1.45), 591 (1.41), 2 × 613 (1.16), 2 × 669 (1.10), 676 (1.20), 718 (1.19), 784 (1.24), 858 (1.26). At q = (1/2, 0, 1/2), which stands for 50.0% of the zone: 194 (0.87), 241 (1.34), 250 (1.16), 292 (1.37), 302 (1.35), 312 (1.17), 364 (1.42), 367 (1.19), 378 (1.27), 386 (1.19), 405 (1.22), 412 (1.07), 412 (1.09), 426 (1.14), 441 (1.19), 442 (0.95), 450 (1.19), 460 (1.26), 468 (1.16), 479 (1.07), 495 (1.41), 526 (1.14), 530 (1.22), 530 (1.16), 552 (1.14), 552 (1.13), 567 (1.12), 2 × 572 (1.15), 582 (1.37), 588 (1.41), 619 (1.24), 626 (1.22), 647 (1.14), 681 (1.15), 682 (1.12), 728 (1.20), 744 (1.15), 768 (1.19). Here q is in the reciprocal axes of the conventional cell. After ≡ comes the shortest equivalent wavevector.", "In DFT the crystal is stable at the wavevectors that were calculated, near the volume that zero-point motion gives it, and hasn't been tested elsewhere. The electrons are smeared by 0.25 eV, which can hide an instability that comes from states near the Fermi level. The crystal is stable throughout the zone in the learned potentials PET-OMAD, PET-MAD and PET-OMat, on structures that the potentials relaxed and DFT didn't. Left out are defects, melting and other changes of phase, and any anharmonicity beyond the modes' shift with strain."], "on_the_method": {"caveats": ["The wavevectors were chosen by the learned potentials PET-OMAD and PET-MAD, which give 10.8 and 12.8 × 10⁻⁶/K for the mean coefficient, on structures that the potentials relaxed and DFT didn't. In our tests such a set typically missed a denser one's mean coefficient by 1%, and one time in ten by 4%.", "For the middle third (490 cm⁻¹, 100% on Be) those are 1.17 and 3.2, and for the highest (649 cm⁻¹, 100% on Be) 1.20 and 2.5. In our test, a finer set of wavevectors typically moved such a parameter by under 0.1, but by up to 0.4, and a frequency by up to 6%."]}}, "run_times": {"this_calculation": ["The learned potential PET-OMAD, relaxation, and quasi-harmonic phonons in supercells (13-atom unit cell): 79 s on 4 vCPUs (AMD EPYC).", "The learned potential PET-MAD, relaxation, and quasi-harmonic phonons in supercells (13-atom unit cell): 98 s on 4 vCPUs (AMD EPYC).", "The learned potential PET-OMat, relaxation, and quasi-harmonic phonons in supercells (13-atom unit cell): 78 s on 4 vCPUs (AMD EPYC).", "r²SCAN single point, 12 runs (13 atoms, 360 k-points): 5 to 29 s each on 4 vCPUs, summing to 3.7 min.", "r²SCAN single point, 32 runs (26 atoms): from 6 s to 20 s (both of those: 144 k-points) on 16 vCPUs, summing to 5.7 min.", "Together these used 2.0 vCPU-hours."]}}